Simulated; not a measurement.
{"formula": "Be2SiO4", "space_group": "R-3", "property": "the electronic and static permittivities, Born charges and optical vibrations at Γ", "method": {"name": "the dielectric response, starting from the crystal as relaxed in PBEsol", "program": "our DFT code", "run_in": "PBEsol", "as_run": ["Our DFT code calculated the response to a field and the vibrations at Γ by perturbation theory in PBEsol, for the relaxed crystal."], "by_quantity": ["birefringence: PBEsol, of the electrons alone, at long wavelengths; in size", "refractive index: PBEsol, of the electrons alone, at long wavelengths"], "in_general": "Perturbation theory gives the electronic permittivity and, except in most magnets, the Born charges. Where it can't take the ground state's functional, another stands in. Harmonic vibrations give the ions' part. Against measurements, r²SCAN's electronic permittivity was typically 5% off (HSE06's 2%), at worst 31% high or 66% low, and the top frequency 3%. Across 120 crystals, r²SCAN's static permittivity was typically 4% off below 20, and 21% above. Our DFT code gives the electrons' response and force constants. A repeat uses VASP. Our own scripts take slopes where runs give only forces or Berry phases, impose symmetry and sum rules, find the modes, and apply Gonze and Lee's formulas."}, "notes": ["Our DFT code calculated the response to a field and the vibrations at Γ by perturbation theory in PBEsol, for the relaxed crystal."], "structure": {"cell": {"a": 12.489, "c": 8.25}, "sites": [["Be", "18f", 0.0161, 0.2101, 0.4156], ["Be", "18f", 0.0179, 0.212, 0.0844], ["Si", "18f", 0.0164, 0.212, 0.75], ["O", "18f", 0.0005, 0.6677, 0.5834], ["O", "18f", 0.0872, 0.2089, 0.5841], ["O", "18f", 0.088, 0.2094, 0.2497], ["O", "18f", 0.0884, 0.2102, 0.9158]], "relaxed_in": "PBEsol", "starting_structure": "a measured one from the Crystallography Open Database"}, "values": {"electronic_permittivity": 2.91, "static_permittivity": 6.2, "refractive_index": 1.706, "birefringence": 0.015, "lowest_optical_vibration_at_Γ_in_cm⁻¹": 153, "highest_vibration_at_Γ_without_the_longitudinal_shift_in_cm⁻¹": 1005, "highest_vibration_at_Γ_with_the_longitudinal_shift_in_cm⁻¹": 1093}, "notes_on_the_results": {"notes": ["Electronic permittivity ε∞, with the ions held: 2.89 in the plane of a and b and 2.94 along c, with a mean of 2.91. Well below the gap and above the vibrations, the mean gives a refractive index of 1.706, and the birefringence is 0.015, with the higher index for a field along c.", "Born charges in e, as means over directions, with their range over an element's sites: Be +1.91 to +1.92, Si +3.20, O −1.76 to −1.75.", "Static permittivity, with the ions free and the cell held: 6.15 in the plane of a and b and 6.26 along c, with a mean of 6.19. Of the 3.28 that the ions add to the mean, 0.56 comes from the vibration at 690 cm⁻¹ (kinetic energy 56% Be and 43% O), 0.39 from that at 725 cm⁻¹ (64% Be and 35% O) and 0.37 from that at 398 cm⁻¹ (80% O and 11% Si). The lowest vibration that adds 0.1 or more is at 326 cm⁻¹ (94% O), and adds 0.18. The polar vibrations' mean frequency, weighted by what each adds and taken over inverse squares, is 587 cm⁻¹.", "Optical vibrations at Γ, without the longitudinal shift, run from 153 to 1005 cm⁻¹, and number 123. The lowest one's kinetic energy is 72% O and 19% Si, and the highest one's 58% O, 29% Si and 12% Be. With the field that a long polar wave brings, the highest frequency in any direction is 1093 cm⁻¹, and that vibration's kinetic energy is 51% O, 25% Be and 24% Si."]}, "run_times": {"this_calculation": ["Our DFT code, PBEsol DFPT Γ-point phonons, permittivity and Born charges with their ground state (42 atoms, 3×3×3 k-mesh, further k-points of its own for the field's response): 34 s on 16 vCPUs (AMD EPYC)."]}}